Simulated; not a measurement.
{"formula": "Sc8Rh", "space_group": "I4/mmm", "property": "plasma frequency and Fermi velocity", "method": {"name": "r²SCAN", "program": "The DFT code and BoltzTraP2 26.3.1", "known_error": "In our tests on 28 metals, its plasma frequencies missed the measured ones by 13% in the median and were mostly too high, most of all in the magnets Fe and FeSn, at 1.7 and 2.6 times the measured."}, "notes": ["BoltzTraP2 interpolated the bands from 692 irreducible k-points. The sums over the Fermi surface are at 300 K, without spin–orbit coupling. The plasma frequency is Drude's, unscreened. All electrons are taken to have one mean free path λ, which isn't calculated. Correlations that make electrons heavier are left out.", "These are the figures of the magnetic order that is given, and can change much with that order."], "caution": "The crystal's structure or ground state is in some doubt; see the notes after the results.", "structure": {"cell": {"a": 10.81, "c": 3.534}, "sites": [["Sc", "8h", 0.3544, 0.3544, 0], ["Sc", "8i", 0.3369, 0, 0], ["Rh", "2a", 0, 0, 0]], "relaxed_in": "r²SCAN", "starting_structure": "a calculated one from the Alexandria database"}, "values": {"plasma_frequency_eV": 2.27, "rms_fermi_velocity_1e5_m_per_s": 2.16, "resistivity_times_mean_free_path_1e-16_ohm_m2": 22.7, "lowest_plasma_frequency_eV": 2.01, "highest_plasma_frequency_eV": 2.73, "resistivity_times_mean_free_path_along_best_axis_1e-16_ohm_m2": 16.4, "resistivity_times_mean_free_path_along_worst_axis_1e-16_ohm_m2": 28.1, "spin_polarisation_of_current_percent": -17}, "ground_state": {"method": "r²SCAN", "program": "dft", "energy_above_hull_meV_per_atom": 120, "magnetic_order": "ferrimagnetic", "kind_of_order_is_decided_in_this_method": false}, "notes_on_the_results": {"notes": ["The plasma frequency is 2.01 eV in the ab plane and 2.73 along c, with a root mean square of 2.27.", "The resistivity times λ is 28.1 × 10⁻¹⁶ Ω m² in the ab plane and 16.4 along c, with a harmonic mean of 22.7.", "The mean plasma frequency is 1.46 eV for the majority spin and 1.74 eV for the minority spin, which add in squares. In these sums the two spins have 0.49 and 0.48 states per eV and atom, with root-mean-square velocities of 1.96 and 2.35 × 10⁵ m/s. With one relaxation time, the current's spin polarisation is 17%, in favour of the minority spin.", "The remaining notes are on the crystal's structure and ground state.", "The magnetic order is undecided, since the lowest states are too close to rank with confidence. DFT often gives a metal weak moments that the real one lacks, so this one's may not be real."]}, "run_times": {"this_property": ["r²SCAN single point with band energies, 7 runs (9 atoms, 648 k-points, spin-polarised): from 24 s (bands at 262 k-points) to 97 s (bands at 320 k-points) on 16 vCPUs, summing to 4.9 min.", "BoltzTraP2, band interpolation and Boltzmann transport, 4 runs (9 atoms): from 5 s (22 bands, 48 irreducible k-points) to 9 s (22 bands, 692 irreducible k-points) on 4 vCPUs (Intel Xeon), summing to 26 s.", "Together these used 80 vCPU-minutes."]}}